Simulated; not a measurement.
{"formula": "BaGaTaO5", "space_group": "C2/c", "property": "relaxed structure and formation energy", "method": {"name": "r²SCAN", "program": "dft", "known_error": "On oxides and halides in our tests, it missed measured formation enthalpies by 0.07 eV per atom and volumes by 1% on average. Its competing phases and elements may have used one too. Put on one zero, their energies agreed within 0.13 meV per atom in nine of ten, but about one magnetic run in fifty ended in another state."}, "notes": ["A learned potential took the relaxation's first steps, and DFT finished it. No distortion of lower symmetry was looked for, except any that an order of spins or orbitals brings, so the crystal may be unstable against one.", "The values with spin–orbit coupling rest on a further run, with no atom moved. All the others leave it out.", "The hull is built from a list of measured and predicted phases of these elements, in the same method. Most of those were relaxed by a learned potential and then loosely by DFT, which in a few left the potential's cell as it was.", "In our tests the cohesive energies of 22 transition metals missed by 0.4 eV per atom on average, and a compound carries its elements' errors in proportion.", "A label such as O1 counts that element's sites, in the structure's order.", "The formation energy is relative to bcc Ba, α-Ga, bcc Ta and O₂ molecules.", "Our list of phases has no other structure of this formula, so none was compared.", "In a wide-gap oxide of Ti, V, Nb, Ta, Mo or W, the gap in r²SCAN is typically 0 to 15% below the measured edge of absorption, by our tests."], "caution": "Some of these results are doubtful; see the notes after them.", "values": {"formation_energy_eV_per_atom": -2.91, "energy_above_hull_meV_per_atom": 19, "cohesive_energy_eV_per_atom": 6.29, "band_gap_eV": 3.96, "gap_is_direct": false, "least_direct_gap_eV": 4.04, "density_g_per_cm3": 6.72, "volume_Å3_per_atom": 14.46, "magnetic_order": "none", "formation_energy_with_spin_orbit_eV_per_atom": -2.908, "band_gap_with_spin_orbit_eV": 3.93, "least_direct_gap_with_spin_orbit_eV": 4.01, "dimensions_of_bonding": 3, "is_polar": false, "nearest_neighbours_Å": {"Ga–O": 1.85, "Ta–O": 1.96, "Ba–O": 2.62}, "neighbours": {"Ba": "9 O (7 at 2.62 to 2.76 and 2 at 3.59 Å) and 1 Ga at 3.38 Å [2 more O at 3.73 Å]", "Ga": "4 O (2 at 1.85 and 2 at 1.86 Å) [GaO₄ tetrahedron, angles 104 to 112°]", "Ta": "6 O (2 at 1.96, 2 at 2.00 and 2 at 2.01 Å) [TaO₆ octahedron]", "O1": "2 Ta at 1.96 Å (150° apart) and 1 Ba at 2.62 Å", "O2": "1 Ga at 1.85 Å, 1 Ta at 2.01 Å (Ga–O–Ta 129°) and 2 Ba at 2.68 and 2.76 Å", "O3": "1 Ga at 1.86 Å, 1 Ta at 2.00 Å (Ga–O–Ta 149°) and 2 Ba at 2.67 and 3.59 Å"}, "shortest_distances_of_other_pairs_Å": {"Ga–Ta": 3.49, "Ba–Ta": 3.64, "Ta–Ta": 3.78}, "lowest_mixture_of_other_formulas": [{"formula": "BaGa4O7", "space_group": "P6_3/m", "share_of_atoms": 0.375, "formation_energy_eV_per_atom": -2.316, "structure_is_by_analogy": true}, {"formula": "BaTa2O6", "space_group": "Pbam", "share_of_atoms": 0.375, "formation_energy_eV_per_atom": -3.283, "structure_is_by_analogy": true}, {"formula": "Ba5Ta4O15", "space_group": "P-3m1", "share_of_atoms": 0.25, "formation_energy_eV_per_atom": -3.315, "structure_is_from": "the Materials Project"}], "energy_above_that_mixture_meV_per_atom": 19}, "structure": {"cell": {"a": 7.081, "b": 9.457, "c": 7.555, "beta": 113.88}, "sites": [["Ba", "4e", 0, 0.3316, 0.25], ["Ga", "4e", 0, 0.6895, 0.25], ["Ta", "4a", 0, 0, 0], ["O", "4e", 0, 0.0544, 0.25], ["O", "8f", 0.0888, 0.1967, 0.599], ["O", "8f", 0.2074, 0.4324, 0.9063]], "relaxed_in": "r²SCAN", "before_relaxation": {"source": "a calculated one from the Alexandria database", "space_group": "C2/c", "cell": {"a": 7.204, "b": 9.557, "c": 7.659, "beta": 114.52}, "sites": [["Ba", "4e", 0, 0.3301, 0.25], ["Ga", "4e", 0, 0.6895, 0.25], ["Ta", "4a", 0, 0, 0], ["O", "4e", 0, 0.0523, 0.25], ["O", "8f", 0.0869, 0.1975, 0.5979], ["O", "8f", 0.2086, 0.4341, 0.9027]]}}, "notes_on_the_results": {"notes": ["In a separate calculation of its elastic constants at 0 K, a strain lowered the structure's energy, so it came out mechanically unstable. These values are for it undistorted.", "No moments survive from a start with parallel spins.", "The band gap is indirect, from a point near k = (0.33, 0, −0.11) to Γ. At their nearest, the two edges' k-points lie 0.30 Å⁻¹ apart. The least direct gap lies at Γ. Here k is in the reciprocal axes of the conventional cell."]}, "run_times": {"relaxation_and_ground_state": ["The learned potential PET-MAD, first guess at the structure, which DFT may not use (16 atoms): 14 s on 4 vCPUs (AMD EPYC).", "r²SCAN single point, 2 runs (16 atoms): 11 s (30 k-points) and 19 s (45 k-points, spin-polarised) on 4 vCPUs (AMD EPYC).", "r²SCAN single point (16 atoms, 180 k-points): 10 s on 16 vCPUs (AMD EPYC).", "r²SCAN relaxation (16 atoms, 45 k-points, 5 steps): 13 s on 16 vCPUs (AMD EPYC).", "r²SCAN single point with band energies (16 atoms, 45 k-points, bands at 106 k-points): 12 s on 16 vCPUs (AMD EPYC).", "r²SCAN single point with band energies (16 atoms, 45 k-points, bands at 15 k-points): 18 s on 4 vCPUs (AMD EPYC).", "r²SCAN+SOC single point with band energies (16 atoms, 30 k-points, bands at 11 k-points): 11 s on 16 vCPUs (AMD EPYC).", "Together these used 16 vCPU-minutes."]}}